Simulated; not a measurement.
{"formula": "NaAg2RhCl8", "space_group": "P-1", "property": "refractive index and optical absorption", "method": {"name": "r²SCAN+rVV10 by independent particles, moved to HSE06's gap, without excitons, local fields, phonons or spin–orbit coupling", "program": "dft", "known_error": "We have no test on magnets, and in our tests on 54 other crystals with direct gaps over 1.2 eV, it missed the refractive index measured below the gap by 3% on average."}, "notes": ["The onsets share the error of HSE06's gap. We have no test on such magnets, and in our tests on 44 magnetic insulators of 3d metals HSE06 missed the measured gap by 0.7 eV on average.", "Coordinates of k are in the reciprocal axes of the conventional cell.", "The remaining notes are on the crystal's structure and ground state.", "Without a U, the gap in r²SCAN+rVV10 of a compound with moments on an open d shell can be several times too narrow.", "r²SCAN+rVV10 can choose the wrong magnetic order, or give one to a crystal that really has none."], "caution": "Some of these results are doubtful; see the notes after them.", "values": {"refractive_index_at_long_wavelengths": 2.57, "electronic_permittivity": 6.62, "refractive_index_at_589_nm": 1.91, "refractive_index_at_589_nm_by_polarisation": {"at 28° from a": 1.8, "at 24° from b": 1.99, "at 27° from c": 2.02}, "birefringence_at_long_wavelengths": 0.67, "birefringence_at_589_nm": 0.219, "abbe_number": null, "onset_of_direct_absorption_at_1_per_μm_eV": 1.49, "onset_above_band_gap_eV": 0.11, "onset_of_direct_absorption_at_10_per_μm_eV": 1.49, "direct_absorption_at_589_nm_per_μm": 17, "efficiency_of_an_ideal_solar_cell_0.5_μm_thick_by_direct_absorption_percent": 29.2}, "structure": {"cell": {"a": 5.915, "b": 6.359, "c": 7.751, "alpha": 92.56, "beta": 93.21, "gamma": 108.54}, "sites": [["Na", "1a", 0, 0, 0], ["Ag", "2i", 0.0025, 0.4885, 0.7516], ["Rh", "1b", 0, 0, 0.5], ["Cl", "2i", 0.2255, 0.2388, 0.306], ["Cl", "2i", 0.2467, 0.224, 0.7318], ["Cl", "2i", 0.2467, 0.7776, 0.4799], ["Cl", "2i", 0.2714, 0.7251, 0.9786]], "relaxed_in": "r²SCAN+rVV10", "starting_structure": "a calculated one from the Alexandria database"}, "ground_state": {"method": "r²SCAN+rVV10", "program": "dft", "energy_above_hull_meV_per_atom": 18, "magnetic_order": "antiferromagnetic"}, "notes_on_the_results": {"notes": ["Every transition is moved up by 0.96 eV, which makes the least direct gap 1.49 eV, as in HSE06. The band gap in HSE06 is 1.38 eV, and without phonons nothing is absorbed between the two.", "The transition across r²SCAN+rVV10's least direct gap, at a point near k = (−0.34, 0.28, 0.38), is weak: its Kane energy 2|p|²/m is 0.15 eV, as a mean over polarisations. No transition at that point up to 3.0 eV higher has a mean Kane energy of 1 eV. But absorption is strong just above that gap, so the transition across the least direct gap doesn't describe the edge.", "Up to 8 eV, the mean ε₂, smoothed by 0.1 eV, has 5 peaks, of which the lowest in energy and the most prominent are 15 at 1.6 eV, 3.3 at 3.6 eV, 3.3 at 5.0 eV and 4.0 at 5.6 eV.", "Light of 589 nm lies above the direct gap, so the index there is the real part of a complex one, which we haven't tested and which can change fast with the wavelength. The mean index rises by 0.3027 from 656 to 486 nm, for an Abbe number of 3.0, which doesn't count, since the crystal absorbs at or near those wavelengths.", "Sunlight (AM1.5G) offers 33.5 mA/cm² above the band gap of 1.38 eV, of which a film 500 nm thick on a mirror, with no reflection at its front, absorbs 29.3 by direct transitions. With only the radiative loss of a perfect absorber with that gap, a film's efficiency would be 29.2%. That is as uncertain as the absorption near the edge.", "The shift exceeds the gap that it corrects, so the strength of the absorption near the edge is uncertain. Where that absorption is strong, the index is uncertain too, even at long wavelengths. In a magnet one shift for all transitions is crude, and those within an ion's own shell, which colour many such crystals, are missing. Local fields would lower the index and the absorption most for light polarised perpendicular to its layers. In our tests on four layered semiconductors, that index less the one within the layers was 0.2 to 0.6 too high, so a large birefringence may be half the real one, and a small one many times too small or of the wrong sign."]}, "run_times": {"this_property": ["HSE06 single point with band energies (12 atoms, 30 k-points, bands at 11 k-points, spin-polarised): 69 s on 16 vCPUs (Intel Xeon).", "r²SCAN+rVV10 single point with independent-particle optics (12 atoms, 168 k-points, 117 bands, k·p interpolation between the k-points, spin-polarised): 2.7 min on 16 vCPUs (Intel Xeon).", "r²SCAN+rVV10 single point with independent-particle optics (12 atoms, 168 k-points, 1 k-point for the optics, 23 empty bands, spin-polarised): 88 s on 16 vCPUs (Intel Xeon).", "Together these used 85 vCPU-minutes."]}}